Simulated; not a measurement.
{"formula": "La2WO6", "space_group": "Pmn2_1", "property": "point defect", "of": {"defect": "La on W's site", "site": ["W", "2a", 0, 0.2492, 0.5205]}, "method": {"name": "HSE06 supercell at one k-point, with the atoms held where r²SCAN left them after a search in PBEsol, and corrected for its size", "program": "VASP 6.6.1, with our DFT code for the band gap and the permittivities, and pydefect 0.10.1 for the correction", "known_error": "This sort of defect wasn't checked systematically, but donors' levels deeper than 0.1 eV were 0.3 eV from measured ones on average, and anion vacancies' 0.5 eV."}, "notes": ["The remaining notes are on the crystal's structure and ground state.", "A real form can lie above another if it is made at high pressure or temperature. DFT can also misrank two forms, as r²SCAN puts rutile above anatase, and hcp Co above bcc.", "In a wide-gap oxide of Ti, V, Nb, Ta, Mo or W, the gap in r²SCAN is typically 0 to 15% below the measured edge of absorption, by our tests."], "caution": "Some of these results are doubtful; see the notes after them.", "structure": {"cell": {"a": 16.578, "b": 8.89, "c": 5.529}, "sites": [["La", "2a", 0, 0.0371, 0], ["La", "2a", 0, 0.7106, 0.4158], ["La", "4b", 0.1598, 0.0059, 0.5065], ["La", "4b", 0.1811, 0.3411, 0.0371], ["W", "2a", 0, 0.2492, 0.5205], ["W", "4b", 0.1682, 0.7299, 0.989], ["O", "2a", 0, 0.0077, 0.5414], ["O", "2a", 0, 0.4482, 0.5373], ["O", "4b", 0.0794, 0.2117, 0.2743], ["O", "4b", 0.0837, 0.2139, 0.7565], ["O", "4b", 0.0957, 0.874, 0.17], ["O", "4b", 0.0996, 0.7709, 0.7283], ["O", "4b", 0.1108, 0.5828, 0.1494], ["O", "4b", 0.2296, 0.572, 0.8593], ["O", "4b", 0.2416, 0.798, 0.231], ["O", "4b", 0.2449, 0.8608, 0.7701]], "relaxed_in": "r²SCAN", "starting_structure": "a measured one from the Crystallography Open Database"}, "values": {"stable_charges": null, "transition_levels": null}, "ground_state": {"method": "r²SCAN", "program": "our DFT code", "energy_above_hull_meV_per_atom": 7, "magnetic_order": "none"}, "notes_on_the_results": {"notes": ["Charges from +1 to −3 were calculated, in a supercell of 108 atoms whose images lie 10.5 Å apart. There, at one mean-value k-point, away from Γ, VASP relaxed 16 defect structures with PBEsol, and then, with r²SCAN, the best at each charge that the defect held. A relaxation stops, often at its first step in the second functional, once it is predicted to gain under 4 meV more in the first or 8 meV in the second, and that gain is counted. One that runs out of steps may have up to 50 meV left. The size correction (after Kumagai and Oba) uses a static permittivity of 18 to 25 by axis. Of two sites it is on the one that is lowest at a charge of −3, by 0.25 eV in PBEsol. Its other charges were started only there, and on another site its levels may differ.", "VASP then ran HSE06 on five of the defect's structures and on the perfect cell, with the atoms held. Those are the states that were stable in r²SCAN or might become so, and the hybrid hasn't tested any other charge. The valence-band top is the perfect cell's highest level, moved by r²SCAN's step from its k-point to the true top, and the gap of 4.3 eV is HSE06's by our DFT code. These values leave out spin–orbit coupling, which narrows the ground state's gap by 0.04 eV.", "Its levels in HSE06 aren't settled, since not every run finished soundly.", "Counting from the valence-band top, the study from r²SCAN's energies, in the same gap, has (+1/0) at 0.23 eV; (0/−1) at 1.36 eV; (−1/−3) at 1.85 eV.", "These further numbers aren't settled. By HSE06's own states, at 0, −1, −2 and −3, (0/−1) lies 1.39 eV above the valence-band top, and (−1/−3) lies 1.90 eV above the valence-band top.", "The remaining notes are on the crystal's structure and ground state.", "The crystal lies 7 meV per atom above another structure of this formula, one from the Materials Project in space group P2_12_12_1."]}, "run_times": {"this_property": ["Our DFT code, r²SCAN single point (54 atoms, 12 k-points): 43 s on 4 vCPUs (AMD EPYC).", "Our DFT code, HSE06 single point with band energies (54 atoms, 8 k-points, bands at 2 k-points): 6.3 min on 32 vCPUs (AMD EPYC).", "Our DFT code, r²SCAN single point with band energies (54 atoms, 30 k-points, bands at 4 k-points): 30 s on 16 vCPUs (AMD EPYC).", "Our DFT code, r²SCAN DFPT Γ-point phonons, permittivity and Born charges with their ground state (54 atoms, 12 k-points, further k-points of its own for the field's response): 8.0 min on 16 vCPUs (AMD EPYC).", "pydefect, finite-size charge corrections, 20 runs: 2 to 4 s each on 4 vCPUs (AMD EPYC), summing to 49 s.", "Its runs, timed or not, include those on the perfect crystal, and the semilocal search for the defect's structures."]}}